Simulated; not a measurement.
{"formula": "KAgHfSe2S", "space_group": "P2_1/m", "property": "refractive index and optical absorption", "method": {"name": "r²SCAN+rVV10 by independent particles, moved to HSE06's gap, without excitons, local fields, phonons or spin–orbit coupling", "program": "dft", "known_error": "In our tests on 54 crystals with direct gaps over 1.2 eV, it missed the refractive index measured below the gap by 3% on average, while Abbe numbers were about a quarter too high, and absorption near the edge was often only half the measured."}, "notes": ["The onsets share the error of HSE06's gap. In our tests on nine compounds of Cu with an early transition metal, HSE06 was usually too wide, by 0.3 eV on average, and in two such oxides of Ag it was within 0.25.", "The remaining notes are on the crystal's structure and ground state.", "r²SCAN+rVV10 puts Cu's and Ag's filled d levels too high, so such a compound's gap is typically 0.6 to 1.1 eV too narrow, and can close."], "caution": "Some of these results are doubtful; see the notes after them.", "values": {"refractive_index_at_long_wavelengths": 2.59, "electronic_permittivity": 6.72, "refractive_index_at_589_nm": 2.98, "refractive_index_at_589_nm_by_polarisation": {"at 26° from a": 2.67, "at 45° from c": 2.9, "along b": 3.34}, "birefringence_at_long_wavelengths": 0.263, "birefringence_at_589_nm": 0.673, "abbe_number": null, "onset_of_direct_absorption_at_1_per_μm_eV": 2.1, "onset_above_band_gap_eV": 0.4, "onset_of_direct_absorption_at_10_per_μm_eV": 2.62, "direct_absorption_at_589_nm_per_μm": 1.1, "efficiency_of_an_ideal_solar_cell_0.5_μm_thick_by_direct_absorption_percent": 16.5}, "structure": {"cell": {"a": 7.963, "b": 3.909, "c": 9.939, "beta": 109.3}, "sites": [["K", "2e", 0.2291, 0.25, 0.188], ["Ag", "2e", 0.4302, 0.25, 0.897], ["Hf", "2e", 0.8071, 0.25, 0.337], ["Se", "2e", 0.4121, 0.25, 0.6337], ["Se", "2e", 0.9452, 0.25, 0.6302], ["S", "2e", 0.7704, 0.25, 0.0769]], "relaxed_in": "r²SCAN+rVV10", "starting_structure": "a calculated one from the Open Quantum Materials Database"}, "ground_state": {"method": "r²SCAN+rVV10", "program": "dft", "energy_above_hull_meV_per_atom": 30, "magnetic_order": "none"}, "notes_on_the_results": {"notes": ["Every transition is moved up by 0.50 eV, which makes the least direct gap 1.78 eV, as in HSE06. The band gap in HSE06 is 1.70 eV, and without phonons nothing is absorbed between the two.", "The transition across r²SCAN+rVV10's least direct gap, at Γ, is forbidden or nearly so: its Kane energy 2|p|²/m is under 0.01 eV. The first transition at that point whose mean Kane energy is 1 eV or more lies 0.87 eV higher.", "Direct absorption that is under 1 per μm, but can still matter in a thick piece, begins at the least direct gap of 1.78 eV.", "Some polarisation reaches 1 per μm at 2.06 eV, and at 2.37 eV all of them do, a spread of 0.31 eV. The first polarisation lies along b and the last at 26° from a, 90° apart.", "Up to 9 eV, the mean ε₂, smoothed by 0.1 eV, has peaks of 9.0 at 4.0 eV, 8.5 at 5.8 eV and 6.5 at 7.5 eV.", "Light of 589 nm lies above the direct gap, so the index there is the real part of a complex one, which we haven't tested and which can change fast with the wavelength. The mean index rises by 0.2250 from 656 to 486 nm, for an Abbe number of 8.8, which doesn't count, since the crystal absorbs at or near those wavelengths.", "Sunlight (AM1.5G) offers 22.6 mA/cm² above the band gap of 1.70 eV, of which a film 500 nm thick on a mirror, with no reflection at its front, absorbs 12.9 by direct transitions. With only the radiative loss of a perfect absorber with that gap, a film's efficiency would be 16.5%.", "Spin–orbit coupling, which is left out, narrows the least direct gap by 0.06 eV, and may move the onsets by as much."]}, "run_times": {"this_property": ["HSE06 single point with band energies (12 atoms, 48 k-points, bands at 3 k-points): 54 s on 16 vCPUs (Intel Xeon).", "r²SCAN+rVV10 single point with independent-particle optics (12 atoms, 60 k-points, 30-point k-mesh for the optics, 156 bands, k·p interpolation between the k-points): 73 s on 4 vCPUs (Intel Xeon).", "r²SCAN+rVV10 single point with independent-particle optics (12 atoms, 60 k-points, 1 k-point for the optics, 29 empty bands): 54 s on 4 vCPUs (Intel Xeon).", "Together these used 23 vCPU-minutes."]}}